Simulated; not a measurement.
{"material": "amorphous SiO₂/largely crystalline HfO₂ with an oxide layer of 75% P and 25% Ge", "family": "dipole layers between amorphous silica and largely crystalline hafnia", "design": {"dopant": "P", "codopant": "Ge", "share": 25}, "added_cations_1e14_per_cm2": {"Ge": 1.81, "P": 5.44}, "method": "Learned potentials made this structure. NEP89 quenched the two films, and PET-MAD relaxed them, and then, with every mass set to 25 u, melted the middle of the stack at 5000 K, held it at 3200 K for 4.5 ps, cooled it to 1400 K in 9 ps and then to 100 K, and relaxed it. r²SCAN at 500 eV (PAW, Γ point, dipole correction) then relaxed it for up to 12 steps, towards 0.12 eV/Å. Atoms tagged 0 stayed where the potentials put them, and those tagged 2 moved as one body. The undoped stacks' and crystalline oxides' values were calculated beforehand in the DFT code, with the same PAW files. A threshold shift is the vacuum step of a blank, which is the same stack with a layer of HfO₂, less this stack's. In trials with P alone, no chain of bonds joined the silica to the hafnia in 3 of 16 cells. The shift of such a cell is that of two separate faces with the oxide between them, and not of a bonded gate stack.", "check_against_measurements": "This method missed its check: for six elements, differences between mean shifts were 0.32 V off, where 0.25 was allowed and predicting no change gives 0.44. That supports a large change's direction, and not its size. The other quantities are unchecked. No measured shift was compared for Ge. No measured shift was compared for P.", "limits": "There is no silicon channel, gate metal or fixed charge, and the layer was put at the interface by hand. The potentials have no explicit long-range electrostatics. PET-MAD's energies favour large dipoles more than r²SCAN's do, so it probably exaggerates differences between layers. The slab's free faces can set its gap. The melt's height is fixed by an assumed volume for each oxide, which the added thickness mostly repeats.", "note": "This is one small glass. Its step scatters from glass to glass by 0.6 to 1.2 V, depending on the layer, so only the mean of many is a prediction. A state's shares are as the DFT code divides it among the atoms, and another division would give other shares.", "zero_of_the_shifts": "The blank only adds HfO₂ to HfO₂, which should shift nothing, yet its vacuum step lies 0.26 ± 0.05 V from that of the stack with no layer, for an unknown cause. So the zero of these shifts is unsure by about that much, and those from the blank were mostly more negative than the measured ones. This layer's mean shift is negative from the blank and positive from the stack with no layer, so the calculation doesn't show which way it moves a threshold.", "threshold_shift_of_all_cells_V": {"mean": -0.185, "standard_error": 0.107, "cells": 119, "mean_from_the_stack_with_no_layer": 0.08}, "r2SCAN": {"vacuum_step_hafnia_less_silica_eV": -0.926, "slab_gap_eV": 3.519, "highest_filled_state_shares": {"Si": 0.0, "O": 0.94, "Hf": 0.06, "P": 0.0, "Ge": 0.0}, "lowest_empty_state_shares": {"Si": 0.0, "O": 0.39, "Hf": 0.59, "P": 0.02, "Ge": 0.0}, "threshold_shift_V": -0.234, "largest_force_left_eV_per_angstrom": 0.119, "dopants": {"Ge": {"effective_coordination_number": 3.93, "oxygen_bond_angstrom": 1.74, "share_of_its_oxygens_on_Si": 0.25, "share_of_its_oxygens_on_Hf": 0.5}, "P": {"effective_coordination_number": 3.91, "oxygen_bond_angstrom": 1.537, "share_of_its_oxygens_on_Si": 0.0, "share_of_its_oxygens_on_Hf": 0.71}}, "Si_O_Si_bridges": 47, "oxygens_on_one_Si": 2, "O_O_bonds": 0}, "structure_from_the_learned_potentials": {"cell_angstrom": [10.5, 10.5, 30.0], "elements": "Si Si O O Si O Si O Si Si O O O O O O Si O O Si O O Si O O O O O Si O O O O Si O O Si Si O O Si O Si Si O O Si Si O O O O O O Si O O O O O O O Si O O Si O Si Si O O Si O O O O O O Hf O Hf O O O Hf O O O O O O O Hf O O Hf O O O Hf O Hf Hf Hf Hf O Hf O Hf Hf O Hf O O O O O Hf O O Hf Hf O O Hf Hf O O O O O O O O O Hf Hf O O O Hf O Hf Hf O O O P O O O O Ge O O O O P O P O O P O P Ge O O O O P", "tags": "010100001110000111011110010011111110011000011100010101100011100111101110222111122111211111221222111121221221211221212112212121111211122211211112111111111111111111111111111", "positions_angstrom": [[4.026, 0.804, 5.974], [8.169, 3.86, 11.596], [7.85, 9.579, 5.127], [7.708, 6.687, 9.758], [6.425, 9.243, 5.885], [7.815, 1.216, 8.341], [9.622, 6.257, 5.803], [5.628, 2.714, 8.621], [4.811, 7.921, 10.835], [2.819, 2.481, 10.527], [1.398, 5.456, 11.475], [0.784, 2.546, 5.282], [5.471, 4.987, 5.334], [0.204, 5.222, 5.102], [9.85, 6.064, 7.421], [5.386, 7.8, 9.288], [6.964, 2.157, 9.378], [1.965, 9.88, 9.35], [6.724, 6.075, 7.395], [6.345, 6.517, 8.899], [10.457, 4.378, 9.564], [3.666, 3.782, 10.1], [0.535, 4.153, 11.082], [9.876, 7.841, 5.456], [8.093, 5.905, 5.293], [4.469, 9.392, 11.461], [2.8, 4.302, 5.222], [1.184, 4.244, 7.295], [7.528, 6.838, 11.372], [6.51, 1.232, 10.629], [1.603, 6.266, 8.961], [2.246, 1.947, 9.119], [10.432, 2.12, 16.025], [4.726, 4.037, 8.91], [5.592, 5.232, 9.52], [3.598, 0.368, 7.507], [8.024, 10.09, 8.251], [1.953, 6.632, 10.521], [6.033, 7.353, 11.753], [4.524, 2.376, 5.817], [1.084, 0.961, 5.586], [5.212, 10.276, 5.501], [9.383, 9.387, 5.697], [8.811, 9.478, 11.148], [9.737, 3.86, 11.959], [3.741, 1.444, 11.346], [1.238, 4.073, 5.683], [2.177, 0.593, 8.296], [4.113, 4.438, 7.474], [7.629, 10.436, 17.679], [6.049, 7.687, 5.486], [3.494, 6.98, 10.831], [2.629, 0.649, 5.105], [8.042, 9.464, 9.726], [7.113, 1.201, 12.134], [6.734, 9.429, 7.487], [9.28, 9.691, 7.302], [1.032, 0.646, 7.173], [7.822, 3.384, 10.054], [1.509, 2.893, 11.358], [1.086, 7.924, 10.896], [10.432, 10.447, 5.004], [4.257, 4.004, 5.917], [8.268, 0.082, 12.18], [7.68, 5.354, 11.992], [1.256, 9.502, 10.762], [10.263, 10.056, 10.796], [0.467, 5.274, 8.315], [3.586, 0.063, 12.2], [8.6, 7.998, 11.828], [2.047, 10.095, 12.034], [6.55, 6.152, 5.8], [5.428, 9.765, 24.184], [7.893, 8.346, 22.841], [2.878, 9.888, 24.297], [0.78, 0.512, 17.74], [6.758, 4.503, 18.427], [0.162, 1.182, 22.314], [0.567, 1.203, 19.669], [10.401, 9.916, 24.34], [9.729, 1.342, 23.987], [4.435, 8.058, 16.285], [0.105, 8.27, 22.249], [4.366, 3.846, 17.268], [9.496, 4.679, 23.854], [1.12, 6.601, 20.579], [7.534, 2.711, 12.548], [9.509, 10.316, 19.902], [7.13, 2.577, 20.776], [0.786, 3.224, 18.309], [2.989, 6.546, 24.225], [7.917, 4.494, 22.67], [4.4, 1.16, 20.299], [0.493, 3.005, 24.134], [8.362, 6.371, 24.315], [6.649, 9.95, 22.614], [4.025, 7.004, 19.417], [2.442, 2.061, 16.56], [5.388, 4.864, 22.204], [6.041, 4.123, 20.338], [5.457, 1.29, 22.378], [5.392, 8.269, 20.049], [4.132, 8.228, 23.735], [1.822, 3.001, 22.608], [2.89, 3.232, 18.343], [2.645, 8.255, 22.321], [1.534, 9.952, 22.691], [9.362, 4.931, 18.884], [4.184, 1.042, 23.988], [7.664, 0.924, 19.559], [1.172, 2.953, 20.7], [9.554, 8.021, 23.892], [0.302, 6.431, 24.196], [5.415, 8.113, 22.067], [2.723, 4.793, 22.38], [5.33, 2.909, 14.854], [5.71, 1.732, 24.996], [7.888, 6.318, 18.791], [8.685, 6.886, 16.853], [8.58, 2.951, 24.696], [6.858, 6.32, 22.798], [9.495, 3.34, 17.36], [7.968, 0.861, 23.266], [5.755, 1.27, 18.959], [4.252, 4.929, 23.889], [6.062, 3.942, 16.439], [1.393, 10.072, 20.661], [4.162, 9.704, 20.176], [2.23, 8.472, 15.324], [3.408, 3.006, 24.058], [1.332, 0.209, 15.334], [9.139, 6.564, 14.551], [0.112, 4.822, 22.147], [5.481, 6.758, 24.172], [2.662, 1.137, 22.466], [1.616, 6.456, 22.627], [8.795, 8.514, 15.296], [2.715, 1.435, 19.27], [5.94, 4.284, 24.676], [9.187, 2.126, 18.939], [0.482, 4.72, 20.032], [6.821, 9.844, 20.609], [0.127, 8.541, 20.088], [6.77, 2.799, 23.756], [6.734, 6.253, 20.513], [6.064, 0.651, 13.183], [8.231, 0.026, 15.305], [1.14, 1.303, 16.495], [2.638, 6.488, 16.881], [5.86, 5.984, 16.132], [3.692, 0.416, 13.82], [10.451, 5.09, 16.295], [5.098, 1.25, 14.492], [7.549, 2.2, 16.585], [10.446, 8.838, 16.432], [3.485, 6.471, 14.454], [8.161, 4.572, 15.982], [0.88, 9.224, 15.281], [2.196, 5.091, 18.97], [9.174, 5.752, 15.845], [5.825, 0.463, 15.952], [8.938, 7.59, 19.742], [7.324, 0.658, 16.38], [1.361, 8.127, 18.565], [5.881, 7.452, 16.481], [2.469, 6.821, 18.71], [10.5, 8.979, 14.067], [4.258, 3.323, 20.05], [6.78, 8.237, 15.552], [6.29, 7.661, 17.977], [3.178, 7.209, 15.662]]}, "structure_after_r2SCAN": {"cell_angstrom": [10.5, 10.5, 30.0], "elements": "Si Si O O Si O Si O Si Si O O O O O O Si O O Si O O Si O O O O O Si O O O O Si O O Si Si O O Si O Si Si O O Si Si O O O O O O Si O O O O O O O Si O O Si O Si Si O O Si O O O O O O Hf O Hf O O O Hf O O O O O O O Hf O O Hf O O O Hf O Hf Hf Hf Hf O Hf O Hf Hf O Hf O O O O O Hf O O Hf Hf O O Hf Hf O O O O O O O O O Hf Hf O O O Hf O Hf Hf O O O P O O O O Ge O O O O P O P O O P O P Ge O O O O P", "tags": "010100001110000111011110010011111110011000011100010101100011100111101110222111122111211111221222111121221221211221212112212121111211122211211112111111111111111111111111111", "positions_angstrom": [[4.026, 0.804, 5.974], [8.112, 3.863, 11.599], [7.85, 9.579, 5.127], [7.654, 6.716, 9.742], [6.425, 9.243, 5.885], [7.815, 1.216, 8.341], [9.622, 6.257, 5.803], [5.628, 2.714, 8.621], [4.739, 7.909, 10.783], [2.77, 2.479, 10.532], [1.341, 5.461, 11.483], [0.784, 2.546, 5.282], [5.471, 4.987, 5.334], [0.204, 5.222, 5.102], [9.85, 6.064, 7.421], [5.302, 7.77, 9.238], [6.952, 2.147, 9.378], [1.898, 9.865, 9.313], [6.724, 6.075, 7.395], [6.301, 6.511, 8.881], [10.421, 4.397, 9.562], [3.663, 3.749, 10.11], [0.474, 4.162, 11.086], [9.876, 7.841, 5.456], [8.093, 5.905, 5.293], [4.408, 9.394, 11.358], [2.8, 4.302, 5.222], [1.184, 4.244, 7.295], [7.451, 6.844, 11.348], [6.449, 1.249, 10.628], [1.634, 6.222, 8.946], [2.226, 1.945, 9.116], [9.879, 1.882, 16.007], [4.713, 4.022, 8.913], [5.569, 5.224, 9.522], [3.598, 0.368, 7.507], [8.024, 10.09, 8.251], [1.887, 6.62, 10.508], [5.946, 7.34, 11.714], [4.524, 2.376, 5.817], [1.084, 0.961, 5.586], [5.212, 10.276, 5.501], [9.383, 9.387, 5.697], [8.705, 9.503, 11.168], [9.679, 3.868, 11.968], [3.622, 1.404, 11.371], [1.238, 4.073, 5.683], [2.177, 0.593, 8.296], [4.113, 4.438, 7.474], [7.134, 10.11, 17.67], [6.049, 7.687, 5.486], [3.405, 7.004, 10.848], [2.629, 0.649, 5.105], [7.969, 9.475, 9.729], [7.013, 1.229, 12.148], [6.734, 9.429, 7.487], [9.28, 9.691, 7.302], [1.032, 0.646, 7.173], [7.809, 3.368, 10.059], [1.452, 2.903, 11.336], [0.928, 7.877, 10.765], [10.432, 10.447, 5.004], [4.257, 4.004, 5.917], [8.18, 0.12, 12.197], [7.613, 5.36, 11.956], [1.13, 9.453, 10.678], [10.163, 10.055, 10.783], [0.467, 5.274, 8.315], [3.452, -0.028, 12.125], [8.478, 8.02, 11.837], [1.935, 9.968, 11.964], [6.55, 6.152, 5.8], [4.729, 9.387, 24.22], [7.194, 7.968, 22.877], [2.179, 9.51, 24.333], [0.198, 0.229, 17.688], [6.178, 4.155, 18.492], [-0.536, 0.817, 22.35], [-0.017, 0.843, 19.647], [9.702, 9.538, 24.376], [9.03, 0.964, 24.023], [3.933, 7.836, 16.307], [-0.589, 7.901, 22.287], [3.787, 3.583, 17.293], [8.798, 4.301, 23.89], [0.41, 6.221, 20.652], [7.442, 2.738, 12.558], [8.91, 9.954, 19.863], [6.463, 2.157, 20.798], [0.204, 2.893, 18.342], [2.29, 6.168, 24.26], [7.219, 4.116, 22.706], [3.84, 0.816, 20.289], [-0.206, 2.627, 24.169], [7.663, 5.993, 24.351], [5.95, 9.572, 22.65], [3.443, 6.739, 19.234], [1.876, 1.803, 16.567], [4.702, 4.478, 22.234], [5.455, 3.774, 20.399], [4.758, 0.912, 22.414], [4.752, 7.944, 20.085], [3.434, 7.85, 23.771], [1.124, 2.623, 22.644], [2.312, 2.907, 18.353], [1.946, 7.877, 22.357], [0.835, 9.574, 22.726], [8.762, 4.612, 18.931], [3.486, 0.664, 24.024], [7.086, 0.541, 19.566], [0.579, 2.578, 20.706], [8.856, 7.643, 23.928], [-0.397, 6.053, 24.232], [4.718, 7.725, 22.092], [2.024, 4.415, 22.416], [4.901, 2.727, 14.886], [5.011, 1.354, 25.032], [7.286, 6.007, 18.838], [8.201, 6.632, 16.926], [7.881, 2.573, 24.732], [6.16, 5.942, 22.833], [8.915, 3.027, 17.404], [7.269, 0.483, 23.302], [5.164, 0.837, 18.908], [3.553, 4.551, 23.925], [5.507, 3.72, 16.522], [0.742, 9.699, 20.684], [3.525, 9.365, 20.274], [1.79, 8.299, 15.241], [2.71, 2.628, 24.094], [0.804, -0.013, 15.281], [8.668, 6.262, 14.627], [-0.566, 4.402, 22.182], [4.782, 6.38, 24.207], [1.964, 0.759, 22.502], [0.917, 6.078, 22.662], [8.326, 8.214, 15.336], [2.143, 1.088, 19.263], [5.242, 3.906, 24.711], [8.595, 1.808, 18.988], [-0.117, 4.364, 20.057], [6.182, 9.489, 20.639], [-0.481, 8.149, 20.122], [6.071, 2.421, 23.792], [6.108, 5.897, 20.555], [5.931, 0.684, 13.169], [7.828, -0.257, 15.327], [0.574, 1.051, 16.465], [2.077, 6.252, 16.712], [5.316, 5.741, 16.206], [3.515, 0.198, 13.75], [9.931, 4.79, 16.394], [4.838, 1.084, 14.444], [7.081, 1.903, 16.614], [10.025, 8.548, 16.397], [3.101, 6.34, 14.352], [7.622, 4.334, 16.08], [0.405, 8.987, 15.222], [1.582, 4.801, 18.924], [8.675, 5.475, 15.939], [5.417, 0.196, 15.886], [8.277, 7.285, 19.798], [6.89, 0.366, 16.381], [0.705, 7.697, 18.571], [5.371, 7.216, 16.525], [1.905, 6.483, 18.521], [10.014, 8.714, 14.03], [3.694, 2.974, 20.029], [6.301, 7.96, 15.586], [5.768, 7.425, 18.015], [2.721, 7.026, 15.567]]}, "run_times": ["melt and quench of 2 cells with the learned potential PET-MAD, 64 runs (171 atoms): 2,592 to 8,457 s each on 4 vCPUs (AMD EPYC, Intel Xeon).", "r²SCAN relaxation, 127 runs (171 atoms): 116 to 1,870 s each on 16 vCPUs (AMD EPYC, Intel Xeon).", "HSE06 single point, 4 runs (171 atoms): 499 to 594 s each on 16 vCPUs (AMD EPYC)."]}